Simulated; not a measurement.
{"formula": "Ba6BiTe2At3", "space_group": "C2/m", "property": "relaxed structure and formation energy", "method": {"name": "r²SCAN+rVV10", "program": "dft", "known_error": "On compounds with a large volume per atom in our tests, it missed measured formation enthalpies by 0.06 eV per atom and volumes by 1.7% on average."}, "notes": ["A learned potential took the relaxation's first steps, and DFT finished it. No distortion of lower symmetry was looked for, except any that an order of spins or orbitals brings, so the crystal may be unstable against one.", "The values with spin–orbit coupling rest on a further run, with no atom moved. All the others leave it out. In our tests on four compounds of Pb, formation energies lay 0.12 eV per atom below measured enthalpies on average without the coupling, and 0.03 below with it.", "The hull is built from a list of measured and predicted phases of these elements, in the same method. Most of those were relaxed by a learned potential and then loosely by DFT, which in a few left the potential's cell as it was.", "The states at the Fermi level are averaged over about 0.1 eV.", "A label such as Ba1 counts that element's sites, in the structure's order.", "Our list of phases has no other structure of this formula, so none was compared.", "Nearly all the compounds of At from which the hull is built are copies of like elements' compounds, so a missing competing phase is likelier than usual.", "Spin–orbit coupling, left out unless a result names it, is strong in At. In our r²SCAN tests it raised four astatides' formation energies by 0.2 eV per At atom, lowered KAtF₄'s by as much, and narrowed the astatides' gaps by up to 0.9 eV.", "Astatine has no stable isotope, so this crystal is radioactive."], "structure": {"cell": {"a": 8.695, "b": 15.061, "c": 8.714, "beta": 109.42}, "sites": [["Ba", "4i", 0.2568, 0, 0.7745], ["Ba", "8j", 0.2408, 0.166, 0.2248], ["Bi", "2a", 0, 0, 0], ["Te", "4g", 0, 0.3334, 0], ["At", "2d", 0, 0.5, 0.5], ["At", "4h", 0, 0.1672, 0.5]], "relaxed_in": "r²SCAN+rVV10", "before_relaxation": {"source": "a guess, made by putting other elements into another crystal's structure, with its cell estimated from like compounds, by learned potentials and a fit to DFT's volumes", "space_group": "C2/m", "cell": {"a": 8.809, "b": 15.264, "c": 8.74, "beta": 109.54}, "sites": [["Ba", "4i", 0.2563, 0, 0.7769], ["Ba", "8j", 0.2382, 0.1653, 0.2216], ["Bi", "2a", 0, 0, 0], ["Te", "4g", 0, 0.3337, 0], ["At", "2d", 0, 0.5, 0.5], ["At", "4h", 0, 0.1666, 0.5]]}}, "values": {"formation_energy_eV_per_atom": -1.683, "energy_above_hull_meV_per_atom": 0, "band_gap_eV": 0.0, "states_at_fermi_level_per_eV_per_atom": 0.43, "unenhanced_sommerfeld_coefficient_mJ_per_K2_per_mol_of_atoms": 1.01, "density_g_per_cm3": 5.92, "volume_Å3_per_atom": 44.84, "magnetic_order": "none", "formation_energy_with_spin_orbit_eV_per_atom": -1.621, "band_gap_with_spin_orbit_eV": 0.0, "states_at_fermi_level_with_spin_orbit_per_eV_per_atom": 0.43, "dimensions_of_bonding": 3, "is_polar": false, "nearest_neighbours_Å": {"Ba–Bi": 3.43, "Ba–Te": 3.44, "Ba–At": 3.67}, "neighbours": {"Ba1": "1 Bi at 3.43 Å, 2 Te at 3.44 Å and 3 At (2 at 3.67 and 1 at 3.68 Å)", "Ba2": "1 Bi at 3.43 Å, 2 Te at 3.44 Å and 3 At (2 at 3.67 and 1 at 3.68 Å)", "Bi": "6 Ba at 3.43 Å [octahedron, angles 86 to 94°]", "Te": "6 Ba at 3.44 Å", "At1": "6 Ba (4 at 3.67 and 2 at 3.68 Å)", "At2": "6 Ba (4 at 3.67 and 2 at 3.68 Å)"}, "lowest_mixture_of_other_formulas": [{"formula": "Ba8BiTe3At4", "space_group": "R-3m", "share_of_atoms": 0.8, "formation_energy_eV_per_atom": -1.701, "structure_is_by_analogy": true}, {"formula": "Ba6Bi2TeAt3", "space_group": "C2/m", "share_of_atoms": 0.2, "formation_energy_eV_per_atom": -1.589, "structure_is_by_analogy": true}], "energy_above_that_mixture_meV_per_atom": -4}, "notes_on_the_results": {"notes": ["The formation energy is relative to bcc Ba, rhombohedral Bi, trigonal Te and solid At₂ (a calculated form, as the solid has never been made).", "The relaxed crystal is itself among the listed phases, one built by analogy with a form of Ba₆BiTe₂I₃.", "No moments survive from a start with parallel spins."]}, "run_times": {"relaxation_and_ground_state": ["The learned potential PET-MAD, first guess at the structure, which DFT may not use (12 atoms): 11 s on 4 vCPUs (AMD EPYC).", "r²SCAN+rVV10 single point, 3 runs (12 atoms): from 16 s (4×4×4 k-mesh, light settings) to 36 s (3×3×3 k-mesh, spin-polarised) on 16 vCPUs (Intel Xeon), summing to 86 s.", "r²SCAN+rVV10 relaxation, 2 runs (12 atoms): 2.8 min (192 k-points, 3 steps) and 7.2 min (80 k-points, 13 steps) on 16 vCPUs (Intel Xeon).", "r²SCAN+rVV10 single point with band energies (12 atoms, 100 k-points, bands at 150 k-points): 1.7 min on 16 vCPUs (Intel Xeon).", "r²SCAN+rVV10 single point with density of states (12 atoms, 36 k-points, 288-point k-mesh for the density of states): 55 s on 16 vCPUs (Intel Xeon).", "r²SCAN+rVV10+SOC single point with density of states (12 atoms, 36 k-points, 288-point k-mesh for the density of states): 11 min on 16 vCPUs (Intel Xeon).", "Together these used 6.6 vCPU-hours."]}}